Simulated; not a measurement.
{"title": "A matched pair for the selective deposition of Ru: Ru(dmpd)₂, with no inhibitor, on Co(0001) and on SiO₂", "precursor": "Ru(dmpd)₂ [bis(2,4-dimethylpentadienyl)ruthenium]", "co-reactant": "H₂ [hydrogen]", "series": ["Selective deposition: Ru(dmpd)₂ [bis(2,4-dimethylpentadienyl)ruthenium], with no inhibitor, on two surfaces. The first is each member in turn, and the second is amorphous SiO₂ with 4.1 OH per nm²", "Selective deposition: each precursor, with no inhibitor, on two surfaces. The first is bare Co(0001), and the second is amorphous SiO₂ with 4.1 OH per nm²"], "method": "Plane-wave PAW DFT, on periodic slabs. Learned potentials quenched any glass and proposed the poses and paths, and r²SCAN+rVV10 refined the lowest, so it gives the structures, bond lengths and charges. The other functionals' energies are single points on those structures, with hybrids only where the slab has a gap. A lower pose or path may exist, and only a few sorts of first reaction were searched.", "known_errors": "Such calculations failed our test of whether they predict a measured selectivity. A kinetic rule, which we fixed beforehand, turned their energies into a call of growth on one surface, on the other, or with no selectivity. It was right for 22 of 50 published cases (44%), where always saying “no selectivity” is right for 25. Of the 25 selective cases it got 6 and had 3 backwards, and it called 9 of the other 25 selective. Where all the functionals agreed it was right for 19 of 38. On 24 further cases it got 11, as does that same guess. This tests the slabs, the energies and that rule together, and says nothing of any one energy's accuracy. The simpler comparisons of rates that are given here weren't tested themselves, and neither they nor the methods' agreement should be read as a forecast of whether or where a film grows. Each surface is one small, ideal patch, which is taken to stay as it is. A rate is that of the most reactive site that was found, however scarce, so a face with few such sites can seem as reactive as one with many. Steps, grain boundaries, dirt, later reactions, the precursor's decomposition in the gas and the growth of nuclei are left out, so a ratio of first steps' rates isn't a film's selectivity. This method's transition states missed our check against measurements: r²SCAN+rVV10 put 18 of 19, mostly of small molecules on silicon and metals, lower against the gas than experiments do, and was off by 0.38 eV on average (76% of their mean size, or 3.7 decades in a rate at 250 °C), and rev-vdW-DF2 by 0.30 eV (59%). A second check judged r²SCAN+rVV10's mean errors by pass marks that we fixed beforehand. Its measurements are mostly of small molecules, and its desorptions mostly of weakly bound ones, near 200 K. The 55 free-energy barriers to desorption from metals were 22% off, mostly too high, which passes, but is no better than guessing one value for all (rev-vdW-DF2 was 30% off, mostly too low, and misses). Without Au and Ag r²SCAN+rVV10's error is 32%, which would miss. The 31 on bare oxides and graphite were 18% off, which passes (rev-vdW-DF2 was 29% off, and misses). The 20 prefactors of desorption were 1.5 decades off, mostly too high, which only just passes, but is no better than guessing one value for all. The 16 free-energy barriers to a first reaction on metals were 26% off, mostly too low, which misses (rev-vdW-DF2 was 26% off, mostly too low, and misses). The 14 free-energy barriers to a layer's decomposition on metals were 51% off, mostly too high, which misses, and is no better than guessing one value for all (rev-vdW-DF2 was 50% off, and misses). The worst was four times too high, in a perfect layer that left its fragments no free site, and 3 more layers gave no value. The 10 chances that a precursor reacts at a collision were 4.2 decades off, too high in 8, which misses, and is no better than guessing one value for all (rev-vdW-DF2 was 4.0 decades off, too high in 8, and misses). About half of those references are our estimates from the dose that saturates a face, whereas the calculation is for its best site. The 12 chances that H₂ or CH₄ reacts at a collision with a metal were 1.6 decades off, too high in 12, which passes (rev-vdW-DF2 was 1.0 decades off, too high in 10, and passes). The 43 full layers' densities were 27% off, which misses. On metals the outcome was right for 42 of 43 molecules that react on heating, and 18 of 27 that leave whole, which misses. Another 5 of its slowest cases hadn't ended. No rate was checked for a precursor of Mo, Ru or Hf, on a native oxide, or for any precursor on a layer. The SiO₂ slab isn't in its lowest form. The values here count from the slab as it was prepared, unless they say otherwise.", "definitions": "Energies are electronic ones, in eV, with no zero-point term. A binding energy, a top and a reaction energy count from the surface and the molecule apart, and are negative where they lie lower. A reaction's top is its highest saddle, or what stands in for one, and its products may lie higher still. Its barrier is that top above the whole molecule's bound state, as it's given. No barrier was searched between that state and the gas or a path's start, so the desorption barrier is taken as the binding's size. A reaction's values are those of the site where its path was followed, and its product may lie lower at another. A table of the fastest reaction's rates takes each method's own fastest at each temperature. A star marks what is bound to the surface, and ·H a molecule or ligand that has taken up a hydrogen.", "rates": {"about": "Rates are by transition-state theory, from each named method's energies on r²SCAN+rVV10's structures, with a value for each temperature. The spread is the range of the methods' logarithms. rev-vdW-DF2 and optB88-vdW are close kin, so their agreement shows little. Gases are ideal, with their translation, rigid rotation, symmetry number and spin. Calculated vibrations are r²SCAN+rVV10's harmonic ones, of the whole molecule and of the surface's light atoms that it engages. A small imaginary one counts as real, and any under 50 cm⁻¹ is raised to that. Estimated vibrations come from a rule of ours, which turns a gas's rigid motions into soft vibrations and is fitted to calculated ones, so their prefactors are only typical ones. On 919 calculated states, most of them outside that fit, it misses the free energy's thermal part by 12% on average (about 13-fold in a rate at 280 °C), and by far more with bulky ligands, so it's shifted to match a like calculated state where there is one. Every site is taken to cover 0.2 nm², to match the calculated one, to ignore its neighbours and to trap each molecule that strikes it while it's empty. Desorption follows from that by detailed balance. “At once” marks a constant over kT/h, about 10¹³ s⁻¹, where this theory fails and no spread is given. A reaction's rate is how fast an unreacted site is converted for good, if that were its only reaction. A product can fall back until its by-product leaves, or until a further step uses it up, which is assumed to take a second. Only the time that a site spends unreacted is counted, so a rate can exceed that step's. An H atom that splits off an arriving molecule on a metal is assumed not to return. The rate includes the wait for a molecule, so it can't exceed the collisions, and methods that all reach that limit may still differ on the barrier. Tunnelling, other conformers and a weakly bound molecule's free gliding are left out, so the spread isn't the whole error. These are single steps on an ideal face, and not rates of growth.", "celsius": [150, 250, 350], "pressures_Pa": {"precursor": 10, "co-reactant": 100}}, "surfaces": {"Co(0001)": {"is": "bare Co(0001)", "work_function_eV": {"r²SCAN+rVV10": 5.1}}, "SiO₂": {"is": "amorphous SiO₂ with 4.1 OH per nm²", "note": "This is one patch of 1.5 nm² of one glass, whose sites differ from each other and from other patches'. It has strained small rings, and hollows about 5 Å deep.", "slab's_band_edges_from_the_vacuum_eV": {"r²SCAN+rVV10": {"highest_filled": -8.15, "lowest_empty": -1.93}, "HSE06-D3(BJ)": {"highest_filled": -9.09, "lowest_empty": -1.75}}}}, "precursor_on_the_clean_surfaces": {"SiO₂": {"cell": "1.45 nm², 101 atoms before the gas, 1×1 k-points and 540 eV", "whole_molecule": {"held_by": "no bond or hydrogen bond, going by distances", "shortest_distances_Å": {"its Ru to the face's H": 2.83}, "bader_charge_of_the_bound_molecule_e": 0.08, "binding_energy_eV": {"r²SCAN+rVV10": -1.28, "rev-vdW-DF2": -1.14, "optB88-vdW": -1.51, "HSE06-D3(BJ)": -1.37, "ωB97M-V": -1.39, "spread": "0.37 eV (29%)"}, "vibrations": "calculated", "desorption": {"log10_prefactor_per_second_at_250_C": 18.0, "log10_rate_constant_per_second": {"r²SCAN+rVV10": [4.3, 6.9, 8.7], "rev-vdW-DF2": [5.9, 8.2, 9.8], "optB88-vdW": [1.6, 4.7, 6.8], "HSE06-D3(BJ)": [3.2, 6.0, 7.9], "ωB97M-V": [2.9, 5.8, 7.8], "spread": [4.3, 3.5, 3.0]}}}, "fastest_reaction_by_r²SCAN+rVV10_at_250_C": {"equation": "O–H* + Ru(dmpd)₂ → O–Ru(dmpd)* + Hdmpd", "doubts": ["Its top is the highest structure on the lowest way through all that DFT's search calculated, and may be no true saddle.", "Some of these results are doubtful; see the notes after them."], "sort": "exchange of its dmpd with the face's O–H", "lengths_at_its_top_Å": {"O–H, parting": 1.35, "H–C, forming": 1.41, "Ru–O, forming": 3.38}, "barrier_eV": {"r²SCAN+rVV10": 0.69, "rev-vdW-DF2": 0.67, "optB88-vdW": 0.67, "HSE06-D3(BJ)": 0.81, "ωB97M-V": 0.9, "spread": "0.23 eV (33%)"}, "reaction_energy_with_the_by_product_in_the_gas_eV": {"r²SCAN+rVV10": 0.94, "rev-vdW-DF2": 0.92, "optB88-vdW": 0.64, "HSE06-D3(BJ)": 0.78, "ωB97M-V": 0.88, "spread": "0.30 eV (32%)"}, "desorption_barrier_of_the_by_product_eV": {"r²SCAN+rVV10": 1.68, "rev-vdW-DF2": 1.51, "optB88-vdW": 1.65, "HSE06-D3(BJ)": 1.41, "ωB97M-V": 1.55, "spread": "0.27 eV (16%)"}, "vibrations": "calculated", "log10_prefactor_per_second_at_250_C": 12.4, "notes_on_the_results": {"doubts": ["An approximate top stands in for its transition state, so its rate is rough.", "Its rate has the by-product leave before the product takes its settled form. If the two go together, the reaction may last more readily than its rate says, by up to 1.1 decades in r²SCAN+rVV10 at 250 °C."]}}}}, "co_reactant_on_the_clean_surface": {"Co(0001)": {"cell": "0.84 nm², 64 atoms before the gas, 3×3 k-points and 510 eV", "whole_molecule": {"held_by": "2 bonds between its H and the face's Co", "shortest_distances_Å": {"its H to the face's Co": 1.62}, "its_most_stretched_bond": "H–H, by 18%", "bader_charge_of_the_bound_molecule_e": -0.08, "binding_energy_eV": {"r²SCAN+rVV10": -0.34, "rev-vdW-DF2": -0.27, "optB88-vdW": -0.21, "spread": "0.13 eV (38%)"}, "vibrations": "calculated", "desorption": {"log10_prefactor_per_second_at_250_C": 14.1, "log10_rate_constant_per_second": {"r²SCAN+rVV10": [10.8, 11.4, 11.9], "rev-vdW-DF2": [11.6, 12.1, 12.4], "optB88-vdW": [12.4, 12.7, 12.9], "spread": [1.6, 1.3, 1.0]}}}, "fastest_reaction_by_r²SCAN+rVV10_at_250_C": {"equation": "H₂ → H* + H*", "doubts": ["Some of these results are doubtful; see the notes after them."], "sort": "scission of its H–H bond", "lengths_at_its_top_Å": {"H–H, parting": 1.14}, "bader_charge_of_the_gas's_atoms_at_its_end_e": -0.71, "barrier_eV": {"r²SCAN+rVV10": 0.06, "rev-vdW-DF2": 0.06, "optB88-vdW": 0.09, "spread": "0.03 eV"}, "top_eV": {"r²SCAN+rVV10": -0.27, "rev-vdW-DF2": -0.21, "optB88-vdW": -0.11, "spread": "0.16 eV (59%)"}, "reaction_energy_eV": {"r²SCAN+rVV10": -1.28, "rev-vdW-DF2": -0.98, "optB88-vdW": -0.89, "spread": "0.39 eV (30%)"}, "vibrations": "calculated", "notes_on_the_results": {"doubts": ["By r²SCAN+rVV10 at 250 °C its H could return within a second, so its rate holds only if that H is carried off."]}}, "log10_rate_of_the_fastest_reaction_per_site_per_second": {"r²SCAN+rVV10": [6.3, 6.2, 6.2], "rev-vdW-DF2": [6.2, 6.2, 6.1], "optB88-vdW": [6.1, 6.0, 5.9], "spread": [0.2, 0.2, 0.3]}}}, "co_reactant_on_what_the_precursor_leaves_at_250_C": {"SiO₂": {"cell": "1.45 nm², 119 atoms before the gas, 1×1 k-points and 540 eV", "whole_molecule": {"held_by": "2 bonds between its H and the face's Ru", "shortest_distances_Å": {"its H to the face's Ru": 1.74}, "its_most_stretched_bond": "H–H, by 15%", "bader_charge_of_the_bound_molecule_e": -0.04, "binding_energy_eV": {"r²SCAN+rVV10": -0.6, "rev-vdW-DF2": -0.51, "optB88-vdW": -0.49, "HSE06-D3(BJ)": -0.58, "ωB97M-V": -0.62, "spread": "0.13 eV (22%)"}, "vibrations": "calculated", "desorption": {"log10_prefactor_per_second_at_250_C": 15.5, "log10_rate_constant_per_second": {"r²SCAN+rVV10": [9.6, 10.7, 11.5], "rev-vdW-DF2": [10.6, 11.5, 12.2], "optB88-vdW": [10.8, 11.7, 12.3], "HSE06-D3(BJ)": [9.9, 10.9, 11.7], "ωB97M-V": [9.4, 10.6, 11.4], "spread": [1.4, 1.1, 0.9]}}}, "fastest_reaction_by_r²SCAN+rVV10_at_250_C": {"equation": "Ru(dmpd)* + H₂ → RuH* + Hdmpd", "doubts": ["Some of these results are doubtful; see the notes after them."], "sort": "transfer of its hydrogen to the fragment's dmpd", "lengths_at_its_top_Å": {"H–H, parting": 1.56, "H–C, forming": 1.7, "Ru–H, forming": 1.62}, "barrier_eV": {"r²SCAN+rVV10": 0.36, "rev-vdW-DF2": 0.4, "optB88-vdW": 0.42, "HSE06-D3(BJ)": 0.39, "ωB97M-V": 0.42, "spread": "0.06 eV (17%)"}, "top_eV": {"r²SCAN+rVV10": -0.25, "rev-vdW-DF2": -0.12, "optB88-vdW": -0.07, "HSE06-D3(BJ)": -0.18, "ωB97M-V": -0.2, "spread": "0.18 eV (72%)"}, "reaction_energy_with_the_by_product_in_the_gas_eV": {"r²SCAN+rVV10": 2.47, "rev-vdW-DF2": 2.83, "optB88-vdW": 2.83, "HSE06-D3(BJ)": 2.21, "ωB97M-V": 2.01, "spread": "0.82 eV (33%)"}, "desorption_barrier_of_the_by_product_eV": {"r²SCAN+rVV10": 2.86, "rev-vdW-DF2": 3.07, "optB88-vdW": 3.05, "HSE06-D3(BJ)": 2.59, "ωB97M-V": 2.41, "spread": "0.66 eV (23%)"}, "vibrations": "calculated", "log10_prefactor_per_second_at_250_C": 13.2, "notes_on_the_results": {"doubts": ["By r²SCAN+rVV10 at 250 °C its product mostly falls back, so its rate rests on the assumed further step, and would be higher if that is quicker.", "The total spin changes on its way, and that crossing wasn't calculated."]}}, "log10_rate_of_the_fastest_reaction_per_site_per_second": {"r²SCAN+rVV10": [-6.2, -6.8, -7.3], "rev-vdW-DF2": [-8.1, -8.4, -8.6], "optB88-vdW": [-8.3, -8.6, -8.8], "HSE06-D3(BJ)": [-6.4, -7.0, -7.0], "ωB97M-V": [-6.1, -6.8, -5.5], "spread": [2.2, 1.8, 3.3]}, "other_reactions": [{"equation": "Ru(dmpd)* + H₂ → RuH(dmpd)* + H*, with that H on an atom that held the fragment", "r²SCAN+rVV10": {"top_eV": 0.13, "reaction_energy_eV": -0.13}, "notes_on_the_results": {"doubts": ["At 250 °C its product mostly falls back."]}}]}}, "run_times": {"about": "Measured hours of all the calculations that this pair draws on, most of which other records share. A card is a GPU.", "programs": ["dft", "dft", "PET-MAD-S 1.6.0", "PET-OMat-S 1.0.0", "dft-python", "simple-dftd3 1.7"], "r²SCAN+rVV10": {"core_hours": 4066.3, "card_hours": 0.18}, "rev-vdW-DF2": {"core_hours": 68.81}, "optB88-vdW": {"core_hours": 114.84}, "HSE06-D3(BJ)": {"core_hours": 15.56, "card_hours": 0.04}, "ωB97M-V": {"core_hours": 124.5, "card_hours": 0.11}, "searches, and other runs": {"core_hours": 357.47, "card_hours": 0.13}}}